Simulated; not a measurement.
{"formula": "CaWF6", "space_group": "R-3", "property": "band gap and magnetic moments under pressure", "method": {"name": "r²SCAN+U (U = 3 eV on W), from cells of slightly less and more volume with the shape and atoms relaxed, at 0 K", "program": "dft", "known_error": "In our tests of r²SCAN on nine mostly stiff crystals without moments, the gap's dE/d ln V was on average 1.0 eV from the measured one and its dE/dP 7 meV per GPa, though a soft crystal's error per GPa can be many times that, and those tests say nothing of a magnet's slopes."}, "notes": ["The slopes leave out spin–orbit coupling, which can change them.", "The remaining notes are on the crystal's structure and ground state.", "The gap in r²SCAN+U may be too narrow, but a U on Mo or W can also open a gap in a crystal that is really a metal.", "The magnetic orders were compared without spin–orbit coupling, which is strong on W, and can change which is lowest.", "r²SCAN+U can choose the wrong magnetic order, or give one to a crystal that really has none."], "caution": "Some of these results are doubtful; see the notes after them.", "structure": {"cell": {"a": 5.508, "c": 15.131}, "sites": [["Ca", "3a", 0, 0, 0], ["W", "3b", 0, 0, 0.5], ["F", "18f", 0.0263, 0.4051, 0.2453]], "relaxed_in": "r²SCAN+U (U = 3 eV on W)", "starting_structure": "a calculated one from the Materials Project"}, "values": {"gap_slope_with_pressure_meV_per_GPa": 89.3, "gap_slope_with_log_volume_eV": -0.27, "least_direct_gap_slope_with_log_volume_eV": -0.16, "log_moment_slope_with_log_volume": 0.0, "hydrostatic_bulk_modulus_GPa": 3.0}, "ground_state": {"method": "r²SCAN+U", "program": "dft", "energy_above_hull_meV_per_atom": 0, "band_gap_eV": 2.26, "band_gap_with_spin_orbit_eV": 2.16, "magnetic_order": "ferromagnetic", "kind_of_order_is_decided_in_this_method": false}, "notes_on_the_results": {"notes": ["With 2% less and more volume (steps of 0.02 in ln V), and the shape and atoms relaxed, in the same magnetic order, the pressure changes by +0.06 and −0.06 GPa, which is a bulk modulus of 3.0 GPa. Each 1% of volume changes a by 0.60% and c by −0.21%.", "The r²SCAN+U gap changes by +5 meV when squeezed and by −5 meV when stretched, so dE/d ln V is −0.27 eV and dE/dP is 89.3 meV per GPa.", "The least direct gap changes by +3 meV when squeezed and by −3 meV when stretched, so its dE/d ln V is −0.16 eV and its dE/dP is 53.9 meV per GPa.", "The integral of the spin density's size, which is 0.26 μB per atom, changes by +0.01% when squeezed and by −0.01% when stretched, so d ln m/d ln V is 0.00. The net moment doesn't change.", "In this method a strain lowers the structure's energy, so it is mechanically unstable, and these results are for it with its symmetry kept.", "A slope of under 1 eV in the volume is within the method's error, so even its sign is unsure.", "The remaining notes are on the crystal's structure and ground state.", "The magnetic order is undecided, since the lowest states are too close to rank with confidence.", "The gap depends on the order: in r²SCAN+U and on the same k-points, another state, with opposed spins and no net moment, has a gap that is 0.13 eV wider."]}, "run_times": {"this_property": ["r²SCAN+U relaxation in a fixed cell, 5 runs (8 atoms, 7×7×7 k-mesh, spin-polarised): from 8 s (1 step) to 13 s (4 steps) on 16 vCPUs (AMD EPYC), summing to 54 s.", "r²SCAN+U single point with band energies, 3 runs (8 atoms, 7×7×7 k-mesh, bands at 55 k-points, spin-polarised): 8 to 11 s each on 16 vCPUs (AMD EPYC), summing to 27 s.", "Together these used 22 vCPU-minutes."]}}